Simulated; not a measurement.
{"formula": "RbCaCdF6", "space_group": "Imma", "property": "relaxed structure and formation energy", "method": {"name": "r²SCAN", "program": "dft", "known_error": "On oxides and halides in our tests, it missed measured formation enthalpies by 0.07 eV per atom and volumes by 1% on average. Its competing phases and elements may have used any of our builds. Put on one zero, their energies agreed within 0.13 meV per atom in nine of ten, but about one magnetic run in fifty ended in another state."}, "notes": ["A learned potential took the relaxation's first steps, and DFT finished it. No distortion of lower symmetry was looked for, except any that an order of spins or orbitals brings, so the crystal may be unstable against one.", "The hull is built from a list of measured and predicted phases of these elements, in the same method. Most of those were relaxed by a learned potential and then loosely by DFT, which in a few left the potential's cell as it was.", "A label such as F1 counts that element's sites, in the structure's order.", "The formation energy is relative to bcc Rb, fcc Ca, hcp Cd and F₂ molecules.", "Our list of phases has no other structure of this formula, so none was compared.", "r²SCAN can choose the wrong magnetic order, or give one to a crystal that really has none."], "caution": "Some of these results are doubtful; see the notes after them.", "values": {"formation_energy_eV_per_atom": -2.846, "energy_above_hull_meV_per_atom": 85, "cohesive_energy_eV_per_atom": 3.87, "band_gap_eV": 0.56, "gap_is_direct": false, "least_direct_gap_eV": 0.61, "density_g_per_cm3": 3.85, "volume_Å3_per_atom": 16.86, "magnetic_order": "antiferromagnetic", "kind_of_order_is_decided_in_this_method": true, "net_moment_μB_per_formula_unit": 0.0, "dimensions_of_bonding": 3, "is_polar": false, "nearest_neighbours_Å": {"Cd–F": 2.07, "Ca–F": 2.23, "Rb–F": 2.84}, "neighbours": {"Rb": "9 F (4 at 2.84, 1 at 2.90 and 4 at 3.18 Å)", "Ca": "8 F (2 at 2.23, 2 at 2.41 and 4 at 2.51 Å)", "Cd": "6 F (4 at 2.07 and 2 at 2.23 Å) [CdF₆ octahedron, angles 76 to 104°]", "F1": "2 Cd at 2.23 Å and 2 Ca at 2.41 Å", "F2": "2 Ca at 2.23 Å (113° apart) and 1 Rb at 2.90 Å", "F3": "1 Cd at 2.07 Å, 1 Ca at 2.51 Å and 2 Rb at 2.84 and 3.18 Å"}, "shortest_distances_of_other_pairs_Å": {"Ca–Ca": 3.72, "Ca–Cd": 3.76, "Cd–Cd": 3.9}, "lowest_mixture_of_other_formulas": [{"formula": "CaF2", "space_group": "Fm-3m", "share_of_atoms": 0.333, "formation_energy_eV_per_atom": -4.245, "structure_is_from": "the Materials Project"}, {"formula": "RbCdF3", "space_group": "Pm-3m", "share_of_atoms": 0.278, "formation_energy_eV_per_atom": -2.712, "structure_is_from": "the Materials Project"}, {"formula": "RbF3", "space_group": "R-3m", "share_of_atoms": 0.222, "formation_energy_eV_per_atom": -1.562, "structure_is_from": "our own calculations"}, {"formula": "CdF2", "space_group": "Fm-3m", "share_of_atoms": 0.167, "formation_energy_eV_per_atom": -2.495, "structure_is_from": "the Materials Project"}], "energy_above_that_mixture_meV_per_atom": 85}, "structure": {"cell": {"a": 7.439, "b": 7.8, "c": 10.462}, "sites": [["Rb", "4e", 0, 0.25, 0.6452], ["Ca", "4c", 0.25, 0.25, 0.25], ["Cd", "4a", 0, 0, 0], ["F", "4e", 0, 0.25, 0.1034], ["F", "4e", 0, 0.25, 0.3681], ["F", "16j", 0.1945, 0.0308, 0.861]], "relaxed_in": "r²SCAN", "before_relaxation": {"source": "a calculated one from the Alexandria database", "space_group": "Imma", "cell": {"a": 7.554, "b": 7.979, "c": 10.662}, "sites": [["Rb", "4e", 0, 0.25, 0.6384], ["Ca", "4c", 0.25, 0.25, 0.25], ["Cd", "4a", 0, 0, 0], ["F", "4e", 0, 0.25, 0.0978], ["F", "4e", 0, 0.25, 0.3651], ["F", "16j", 0.1995, 0.0254, 0.8597]]}}, "notes_on_the_results": {"notes": ["Through its 8 F, Ca shares edges with 2 Ca and 4 Cd. Through its 6 F, Cd shares edges with 4 Ca, and corners with 2 Cd (Cd–F–Cd 122°). That count leaves out Rb.", "The band gap is indirect, from Γ to the zone-boundary point k = (0, 0.5, 0.5). The least direct gap lies at the zone-boundary point k = (0.5, 0, 0.5). Here k is in the reciprocal axes of the conventional cell.", "Where a spin is spread over several atoms, as here, the gap in r²SCAN was typically about half of HSE06's in our tests."]}, "run_times": {"relaxation_and_ground_state": ["The learned potential PET-MAD, first guess at the structure, which DFT may not use (18 atoms): 10 s on 4 vCPUs (AMD EPYC).", "r²SCAN single point, 4 runs (18 atoms): from 6 s (4×4×4 k-mesh, light settings) to 10 s (72 k-points, spin-polarised, light settings) on 4 vCPUs (AMD EPYC), summing to 34 s.", "r²SCAN single point, 9 runs (spin-polarised): from 7 s (18 atoms, 5×5×5 k-mesh) to 64 s (18 atoms, 300 k-points) on 16 vCPUs, summing to 2.8 min.", "r²SCAN relaxation, 2 runs (18 atoms, spin-polarised): 12 s (4×4×4 k-mesh, 5 steps) and 15 s (5×5×5 k-mesh, 6 steps) on 16 vCPUs (AMD EPYC).", "r²SCAN single point with band energies, 3 runs (18 atoms, 5×5×5 k-mesh, spin-polarised): from 21 s (bands at 60 k-points) to 30 s (bands at 136 k-points) on 16 vCPUs (Intel Xeon), summing to 78 s.", "Together these used 76 vCPU-minutes."]}}